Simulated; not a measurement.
{"formula": "CaLaZnAl", "space_group": "F-43m", "property": "Bader charges", "method": {"name": "r²SCAN, with Bader's analysis of the density", "program": "our DFT code", "known_error": "In our tests on over 100 crystals, our DFT code's and VASP's mean charges of an element differed by 0.01 e in the median, and by about 0.3 e at most, in perchlorates, where our DFT code's match a calculation with all the electrons."}, "notes": ["A Bader charge is not an oxidation state: in a salt it's usually smaller, and in an alloy it also counts how the atoms share the space.", "Our own script averages the atoms' charges, and gives any maximum of the density on a bond between two like atoms of a non-metal or metalloid to those atoms.", "Electrons between the atoms, as in an electride, count as an atom's unless the density has a maximum there."], "values": {"mean_charges_e": {"Ca": 1.31, "La": 1.12, "Zn": -0.98, "Al": -1.46}, "mean_basin_volumes_Å3": {"Ca": 15.1, "La": 26.4, "Zn": 28.8, "Al": 35.3}}, "structure": {"cell": {"a": 7.502}, "sites": [["Ca", "4a", 0, 0, 0], ["La", "4b", 0.5, 0.5, 0.5], ["Zn", "4c", 0.25, 0.25, 0.25], ["Al", "4d", 0.75, 0.75, 0.75]], "relaxed_in": "r²SCAN", "starting_structure": "a calculated one from the Alexandria database"}, "ground_state": {"method": "r²SCAN", "program": "our DFT code", "energy_above_hull_meV_per_atom": 40, "magnetic_order": "none"}, "run_times": {"this_property": ["Our DFT code, r²SCAN single point with Bader charges (4 atoms, 2,000 k-points): 11 s on 4 vCPUs (AMD EPYC)."]}}